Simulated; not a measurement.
{"formula": "CeNiGe2", "space_group": "Cmcm", "property": "surface energy and work function", "of": {"face": "(0 1 0)", "termination": "Ge, with Ce at 1.11 Å beneath it as cut"}, "method": {"name": "r²SCAN on a slab", "program": "dft", "known_error": "In our r²SCAN tests on four faces of Fe and Ni, work functions were 0.25 to 1.0 eV too low, and Fe's mean surface energy matched measurement; other magnets' are untested."}, "notes": ["The slab was started in the crystal's magnetic order, and no other was tried at the face.", "Its f electrons can settle in other orbitals than the crystal's, which isn't checked directly. In our tests that moved a metal's surface energy by about 0.1 J/m², and made an oxide's far too high.", "The surface stress is rough: in our test on one face of a metal, it went from 0.8 to 1.9 N/m with the mesh and the thickness.", "The moments are sizes, for each element's outermost atoms, however deep those lie. Each is within a sphere whose radius is about 0.4 of its atom's shortest bond, so a change in that bond at the face changes the value by that alone.", "The cut breaks 22.3 Ce–Ge (3.31 Å) and 11.1 Ge–Ge (2.54 Å) bonds per nm², for the two new faces together.", "The slab is bare and stoichiometric. A learned potential (PET-OMat) chose its cut and starting positions, from which r²SCAN relaxed it. A reconstruction may have been missed, and no other thickness was tried.", "The remaining notes are on the crystal's structure and ground state.", "r²SCAN leaves the 4f electron of trivalent Ce at the Fermi level, which can make an insulator a metal. A partly filled 4f shell has several states in r²SCAN, and a calculation can end in one that is up to 0.1 eV per atom above the lowest.", "r²SCAN can give a metal moments that are too large, or that the real one lacks, and can choose the wrong order."], "structure": {"cell": {"a": 4.269, "b": 16.62, "c": 4.209}, "sites": [["Ce", "4c", 0, 0.1093, 0.25], ["Ni", "4c", 0, 0.3175, 0.25], ["Ge", "4c", 0, 0.4573, 0.25], ["Ge", "4c", 0, 0.7502, 0.25]], "relaxed_in": "r²SCAN", "starting_structure": "a measured one from the Crystallography Open Database", "slab": {"atoms": 32, "thickness_A": 16.6, "surface_cell": {"a": 6.0, "b": 6.0, "gamma": 90.8}}}, "values": {"surface_energy_J_per_m2": 1.42, "work_function_eV": 4.58, "tensile_surface_stress_averaged_over_directions_N_per_m": 1.2, "outer_atoms_move_out_from_slab_middle_A": {"Ge": -0.11}, "moment_within_spheres_of_topmost_atoms_μB": {"Ce": 0.89}, "their_moment_within_spheres_in_the_crystal_μB": {"Ce": 0.88}}, "ground_state": {"method": "r²SCAN", "program": "dft", "energy_above_hull_meV_per_atom": 0, "magnetic_order": "antiferromagnetic"}, "run_times": {"this_property": ["The learned potential PET-OMat, first guess at the structure, which DFT may not use (16 atoms): 9 s on 4 vCPUs (AMD EPYC).", "The learned potential PET-OMat, screening and relaxations of candidate slabs, 3 runs (at most 96 atoms): from 36 s (1 face) to 2.2 min (12 faces) on 16 vCPUs, summing to 3.5 min.", "r²SCAN relaxation in a fixed cell, 3 runs (spin-polarised, cell with vacuum): from 3.2 min (32 atoms, 49 k-points, 5 steps) to 7.5 min (32 atoms, 28 k-points, 6 steps) on 16 vCPUs (Intel Xeon), summing to 18 min.", "r²SCAN single point, 6 runs (spin-polarised): from 95 s (16 atoms, 800 k-points) to 8.3 min (32 atoms, 60 k-points, cell with vacuum) on 16 vCPUs, summing to 25 min.", "Together these used 13 vCPU-hours.", "These runs were for 3 cuts of its faces together."]}}